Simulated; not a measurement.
{"film": "amorphous ZrO₂", "guest": "Ni", "method": "Plane-wave PAW DFT in our DFT code, at Γ, in fixed periodic cells with one added atom of the guest. Many starts were proposed by a learned potential, and r²SCAN found every structure here, with a cutoff of 330 eV, coarse grids and a held total spin. Energies are single points at those structures, with a free spin and the program's search for lower electronic states, in r²SCAN, r²SCAN+rVV10 and PBEsol at 570 eV, and in HSE06 and DD-PBE0 at 510 eV. (The cutoffs are smooth, and the program's warnings quote their upper ends, 10% higher.) Another method may prefer another site, spin or path than r²SCAN's. DD-PBE0 is PBE0 with 1/ε∞ of exact exchange, here 0.22. A full shell with a wide gap was tested for a magnetic state only in r²SCAN. There is no spin–orbit coupling, and no thermal or zero-point term. A cell's highest filled and lowest empty Kohn–Sham levels are given where they lie at the guest, shifted for its images, which can put them outside the gap.", "cells": "The film is modelled by 6 periodic cells, with no surface, which were chosen from 12 for a low energy and a wide gap. First the learned potential PET-MAD-S 1.6 quenched them from the melt at a median rate of about 70 K/ps, with springs to keep hot anions from pairing. r²SCAN, in an earlier build of our DFT code, then aged each by keeping whichever of over 100 local disturbances lowered it, and r²SCAN+rVV10 relaxed it to zero stress. This record uses 3 of them.", "check_against_measurements": "We found no measured energy of solution or charge level to check these against. Ten ions' bonds in silica, two silicate glasses and As₂Se₃ were a mean of 3.7% from those in X-ray absorption, and mostly too long, which missed our mark of 3%. The measured ions have compensating charges nearby, which these lack, and six are in a glass of another composition.", "known_errors": "Cells scatter by a median 0.14 eV, and in 10 trials another seed's first search moved the stablest energy by a mean of 0.15 eV (each about 6% of a typical one), and at worst by 0.65 eV. In cells four times as large, 9 energies at charge +1 moved by a mean of 0.02 eV (about 1%), 16 at +2 by 0.10 eV (2%), and 10 at higher charges by 0.25 eV (5%), and at worst by 0.53 eV. About a tenth of charged sites have a potential that is centred away from the guest, and can be further off. VASP's r²SCAN, at the same structures, differed from 21 energies of solution by a mean of 0.04 eV (1.5%). A search twice as hard found a site over 0.1 eV lower for 16 of 81 charges, and ended that much higher for 3. Real films have rarer and deeper sites, and other defects, than a few small cells do, and their density may differ.", "film_alone": {"atoms_in_a_cell": {"O": 72, "Zr": 36}, "density_g_per_cm3": 5.51, "r²SCAN_permittivity_at_Γ_as_a_median_of_three_cells": {"static": 21.48, "optical": 4.61}, "gap_at_Γ_eV": {"r²SCAN": 4.1, "r²SCAN+rVV10": 4.09, "PBEsol": 3.59, "HSE06": 5.17, "DD-PBE0": 5.66}}, "definitions": "An energy of solution is that of moving one atom from its own crystal (ferromagnetic fcc Ni, relaxed in each semilocal method on a dense mesh), or from the vacuum, to the lowest site found in a cell. Any electrons go to or from the middle of that method's gap. A real contact sets another Fermi level, and each eV higher adds the charge × 1 eV, so a negative energy needn't mean that the metal dissolves. A charge is the whole cell's, and needn't be the guest's oxidation state. Its images are corrected by Kumagai and Oba's scheme. Charges from −1 to +3 were tried. A learned potential relaxed over 100 starts in a cell, in its voids and its bonds, and at each charge r²SCAN relaxed the lowest few and some others. In cell 1 r²SCAN also started from low sites found there for Co, Cu and Ge. In cell 2 r²SCAN also started from low sites found there for Mo and Sn. In cell 3 r²SCAN also started from low sites found there for Ti, Co and Mg. The guest replaces no atom, so a slow reaction with the film could end lower. A charge has values only if r²SCAN leaves no loose electron, hole or spin in the film in at least half of the cells, though the film's own bonds may take up or give a pair of electrons. A level under 0 or over the gap lies in a band. Two of the film's atoms count as bonded up to 0.33 Å over their covalent radii's sum, unless both are Si, Ge, B or P and they share two or more N, O or C neighbours. A bond is listed as broken or made only if their distance also changes by over 0.5 Å, and a metal's contacts with metals, Si or Ge aren't listed.", "stablest_charge_at_mid-gap": {"r²SCAN": "+2", "r²SCAN+rVV10": "+2", "PBEsol": "+2", "HSE06": "+2", "DD-PBE0": "+2"}, "its_mean_energy_of_solution_eV": {"from_its_crystal": {"r²SCAN": -0.35, "r²SCAN+rVV10": -0.47, "PBEsol": 0.75}, "from_the_free_atom": {"r²SCAN": -4.94, "r²SCAN+rVV10": -5.32, "PBEsol": -4.71, "HSE06": -4.69, "DD-PBE0": -4.62}}, "references'_moments_μB": {"the_free_atom": 2.0, "an_atom_of_its_crystal": {"r²SCAN": 0.7, "r²SCAN+rVV10": 0.7, "PBEsol": 0.6}}, "mean_charge_levels_over_the_valence_edge_eV": {"r²SCAN": {"+3/+2": 0.8, "+2/+1": 2.72, "+1/0": 3.19}, "r²SCAN+rVV10": {"+3/+2": 0.79, "+2/+1": 2.73, "+1/0": 3.18}, "PBEsol": {"+3/+2": 1.02, "+2/+1": 1.86, "+1/0": 2.33}, "HSE06": {"+3/+2": 1.06, "+2/+1": 3.51, "+1/0": 4.36}, "DD-PBE0": {"+3/+2": 1.37, "+2/+1": 3.66, "+1/0": 4.48}}, "methods_agree_on": {"the_stablest_charge": true, "the_sign_from_its_crystal": false, "the_sign_from_the_free_atom": true}, "by_charge": {"0": {"mean_from_its_crystal_eV": {"r²SCAN": 1.46, "r²SCAN+rVV10": 1.36, "PBEsol": 1.35}, "mean_from_the_free_atom_eV": {"r²SCAN": -3.13, "r²SCAN+rVV10": -3.49, "PBEsol": -4.11, "HSE06": -2.0, "DD-PBE0": -2.14}, "r²SCAN_lowest_sites": {"cell 1": {"from_its_crystal_eV": 1.63, "film's_bonds_changed": {"broken": {"Zr–O": 3}, "made": {"Zr–O": 2}}, "neighbours_Å": "O 1.84, O 1.85, O 2.01, Zr 2.45", "guest's_Bader_charge_e": 0.22, "cell's_moment_μB": 0, "highest_filled_level": {"over_the_film's_valence_edge_eV": 1.78, "share_on_the_guest": 0.59}, "atoms_within_3.6_Å_of_the_guest_xyz": "O 1.17 0.05 -1.42; O -1.15 -0.20 1.43; O -1.40 1.02 -1.03; Zr 1.51 1.80 0.71; Zr 0.01 -1.92 1.80; Zr 2.53 -1.21 -0.51; Zr -2.86 0.15 0.24; O -0.75 -2.03 -1.92; Zr -0.46 -0.14 -2.86; O 1.21 -2.68 0.10; O -0.02 2.26 2.10; O 3.04 0.50 0.54; O 1.50 -0.75 2.81; O 0.64 3.28 -0.51; Zr -1.10 3.02 -1.58"}, "cell 2": {"from_its_crystal_eV": 1.35, "film's_bonds_changed": "none", "neighbours_Å": "O 1.86, O 1.86", "guest's_Bader_charge_e": 0.29, "cell's_moment_μB": 0, "highest_filled_level": {"over_the_film's_valence_edge_eV": 2.68, "share_on_the_guest": 0.83}, "atoms_within_3.6_Å_of_the_guest_xyz": "O -0.99 -0.51 -1.48; O 0.93 0.15 1.61; Zr 0.41 -1.84 1.83; O -0.35 2.64 0.11; Zr -2.22 -1.57 -0.11; O -2.85 0.50 0.53; O 2.90 0.32 -0.73; O -0.44 -3.03 0.31; O -1.58 -1.34 2.39; Zr -1.88 2.22 1.29; Zr 2.92 0.45 1.32; O 1.23 0.17 -3.14; O 1.47 -2.27 -2.04; O 2.19 -2.43 1.01; Zr -0.86 -0.03 -3.42"}, "cell 3": {"from_its_crystal_eV": 1.39, "film's_bonds_changed": {"broken": {"Zr–O": 1}, "made": {"Zr–O": 1}}, "neighbours_Å": "O 1.84, O 1.84, O 2.41, Zr 2.76", "guest's_Bader_charge_e": 0.2, "cell's_moment_μB": 0, "highest_filled_level": {"over_the_film's_valence_edge_eV": 2.13, "share_on_the_guest": 0.83}, "atoms_within_3.6_Å_of_the_guest_xyz": "O 1.52 -0.85 0.57; O -1.63 0.39 -0.75; O -1.28 -1.43 1.46; Zr -0.53 0.81 -2.43; Zr 1.59 2.25 0.20; Zr 0.35 -2.64 1.18; O -0.76 -2.72 -0.75; O 1.50 1.42 2.21; Zr -2.86 -1.09 0.04; O 2.74 1.17 -1.00; O 0.01 2.77 -1.58; Zr 3.27 -0.85 -0.66; O 2.19 -1.78 -2.23"}}}, "+1": {"mean_from_its_crystal_eV": {"r²SCAN": 0.32, "r²SCAN+rVV10": 0.21, "PBEsol": 0.81}, "mean_from_the_free_atom_eV": {"r²SCAN": -4.27, "r²SCAN+rVV10": -4.63, "PBEsol": -4.65, "HSE06": -3.77, "DD-PBE0": -3.79}, "r²SCAN_lowest_sites": {"cell 1": {"from_its_crystal_eV": 0.52, "charge_correction_in_that_eV": 0.07, "film's_bonds_changed": "none", "neighbours_Å": "O 1.91, O 1.93, O 2.03, O 2.19, Zr 2.64", "guest's_Bader_charge_e": 0.8, "cell's_moment_μB": 1.0, "guest's_Hirshfeld_moment_μB": 0.96, "highest_filled_level": {"over_the_film's_valence_edge_eV": 2.13, "share_on_the_guest": 0.83}, "atoms_within_3.6_Å_of_the_guest_xyz": "O -0.85 -1.69 0.28; O -0.18 1.83 -0.59; O 0.39 -0.30 -1.97; O -0.91 0.62 1.89; Zr -1.63 0.51 -2.02; O 2.03 -1.34 1.23; O -2.68 1.31 -0.33; Zr -1.38 2.56 0.95; Zr -1.78 -1.29 2.18; Zr 0.70 -3.13 0.57; O 2.69 1.16 1.60; O 2.92 1.47 -1.01; O 1.35 -2.82 -1.40; Zr 1.46 3.07 -0.90; Zr 3.50 -0.28 0.29; O -3.10 -1.08 -1.43"}, "cell 2": {"from_its_crystal_eV": 0.33, "charge_correction_in_that_eV": 0.08, "film's_bonds_changed": "none", "neighbours_Å": "O 1.89, O 1.96, O 2.05", "guest's_Bader_charge_e": 0.76, "cell's_moment_μB": 1.0, "guest's_Hirshfeld_moment_μB": 0.97, "highest_filled_level": {"over_the_film's_valence_edge_eV": 2.14, "share_on_the_guest": 0.85}, "lowest_empty_level": {"over_the_film's_valence_edge_eV": 3.73, "share_on_the_guest": 0.63}, "atoms_within_3.6_Å_of_the_guest_xyz": "O -0.98 -0.96 -1.31; O 0.98 -0.32 1.66; O -0.34 2.00 0.28; O -2.85 0.05 0.69; O 2.91 -0.15 -0.57; Zr -1.94 1.77 1.51; Zr -2.26 -2.03 0.01; Zr 0.43 -2.27 2.03; O 1.23 -0.30 -2.97; Zr 2.97 -0.01 1.47; O -1.49 -1.63 2.50; O -0.43 -3.30 0.44; O 1.72 2.29 -1.78; Zr -0.86 -0.48 -3.26"}, "cell 3": {"from_its_crystal_eV": 0.12, "charge_correction_in_that_eV": -0.02, "film's_bonds_changed": {"broken": {"Zr–O": 11}, "made": {"Zr–O": 10}}, "neighbours_Å": "O 1.90, O 1.98, O 2.03, O 2.22", "guest's_Bader_charge_e": 0.81, "cell's_moment_μB": 1.0, "guest's_Hirshfeld_moment_μB": 0.94, "highest_filled_level": {"over_the_film's_valence_edge_eV": 2.44, "share_on_the_guest": 0.86}, "atoms_within_3.6_Å_of_the_guest_xyz": "O 0.83 -1.66 -0.41; O -0.33 1.91 -0.35; O 0.26 -0.42 1.96; O -0.85 -0.40 -2.01; Zr -2.09 1.30 -1.43; Zr 1.71 2.22 -0.76; O 1.68 0.79 -2.26; O -2.40 0.48 1.71; O 2.50 1.41 0.99; Zr -0.13 -2.45 -2.02; O -1.74 -2.46 1.48; Zr -0.89 0.83 3.26; Zr 2.28 0.15 2.62"}}}, "+2": {"mean_from_its_crystal_eV": {"r²SCAN": -0.35, "r²SCAN+rVV10": -0.47, "PBEsol": 0.75}, "mean_from_the_free_atom_eV": {"r²SCAN": -4.94, "r²SCAN+rVV10": -5.32, "PBEsol": -4.71, "HSE06": -4.69, "DD-PBE0": -4.62}, "r²SCAN_lowest_sites": {"cell 1": {"from_its_crystal_eV": -0.03, "charge_correction_in_that_eV": 0.3, "film's_bonds_changed": "none", "neighbours_Å": "O 1.93, O 1.98, O 2.06, O 2.11, O 2.23", "guest's_Bader_charge_e": 1.26, "cell's_moment_μB": 2.0, "guest's_Hirshfeld_moment_μB": 1.65, "highest_filled_level": {"over_the_film's_valence_edge_eV": 0.05, "share_on_the_guest": 0.59}, "lowest_empty_level": {"over_the_film's_valence_edge_eV": 2.62, "share_on_the_guest": 0.74}, "atoms_within_3.6_Å_of_the_guest_xyz": "O -0.55 1.72 -0.68; O -1.27 -1.51 0.04; O 1.42 -1.19 0.90; O -0.01 -0.27 -2.10; O -1.24 0.66 1.73; O 2.26 1.20 1.38; Zr -2.03 0.54 -2.22; Zr 0.25 -3.10 0.35; Zr 3.13 -0.24 0.07; O 2.50 1.50 -1.20; Zr -2.20 -1.23 1.98; Zr -1.78 2.59 0.78; O 0.94 -2.79 -1.61; O -3.05 1.30 -0.50; Zr 1.04 3.11 -1.10; O 2.89 -0.95 -1.81; Zr 1.89 0.53 -3.00"}, "cell 2": {"from_its_crystal_eV": -0.48, "charge_correction_in_that_eV": 0.28, "film's_bonds_changed": {"broken": {"Zr–O": 1}}, "neighbours_Å": "O 2.02, O 2.07, O 2.07, O 2.08, O 2.09, O 2.34", "guest's_Bader_charge_e": 1.29, "cell's_moment_μB": 2.0, "guest's_Hirshfeld_moment_μB": 1.65, "highest_filled_level": {"over_the_film's_valence_edge_eV": 0.26, "share_on_the_guest": 0.68}, "lowest_empty_level": {"over_the_film's_valence_edge_eV": 3.24, "share_on_the_guest": 0.73}, "atoms_within_3.6_Å_of_the_guest_xyz": "O -1.32 1.52 0.08; O 0.77 -0.18 1.91; O 1.85 0.90 -0.28; O 0.89 -1.68 -0.83; O -1.60 -0.93 0.98; O -0.15 0.53 -2.28; Zr -0.34 -1.53 -2.68; Zr -2.53 1.02 1.60; Zr 2.95 -0.95 -0.69; Zr 2.22 1.32 1.86; O 0.10 2.92 -1.36; Zr 1.70 1.71 -2.19; Zr -0.46 -1.36 2.97; O 0.20 -3.00 1.76; Zr -1.64 2.11 -2.32"}, "cell 3": {"from_its_crystal_eV": -0.53, "charge_correction_in_that_eV": 0.07, "film's_bonds_changed": {"broken": {"Zr–O": 11}, "made": {"Zr–O": 11}}, "neighbours_Å": "O 1.94, O 1.98, O 2.12, O 2.19, O 2.25, O 2.44", "guest's_Bader_charge_e": 1.28, "cell's_moment_μB": 2.0, "guest's_Hirshfeld_moment_μB": 1.66, "highest_filled_level": {"over_the_film's_valence_edge_eV": 0.29, "share_on_the_guest": 0.35}, "lowest_empty_level": {"over_the_film's_valence_edge_eV": 2.96, "share_on_the_guest": 0.8}, "atoms_within_3.6_Å_of_the_guest_xyz": "O 0.93 0.05 1.70; O 1.48 -1.09 -0.74; O -0.43 -0.01 -2.07; O -0.94 -1.74 0.93; O -1.62 0.93 1.26; O 0.33 2.32 -0.67; Zr -1.46 1.81 -1.75; Zr 0.49 -1.94 -2.33; Zr 0.60 -1.89 2.55; Zr -0.22 1.34 2.96; Zr -2.64 -0.72 2.00; O -3.18 0.63 -1.32"}}}, "+3": {"mean_from_its_crystal_eV": {"r²SCAN": 0.9, "r²SCAN+rVV10": 0.78, "PBEsol": 1.53}, "mean_from_the_free_atom_eV": {"r²SCAN": -3.69, "r²SCAN+rVV10": -4.07, "PBEsol": -3.93, "HSE06": -3.17, "DD-PBE0": -3.16}, "r²SCAN_lowest_sites": {"cell 1": {"from_its_crystal_eV": 1.28, "charge_correction_in_that_eV": 0.63, "film's_bonds_changed": {"broken": {"Zr–O": 7}, "made": {"Zr–O": 6}}, "neighbours_Å": "O 1.82, O 1.86, O 1.93, O 1.98, O 2.07", "guest's_Bader_charge_e": 1.42, "cell's_moment_μB": 1.0, "guest's_Hirshfeld_moment_μB": 0.94, "highest_filled_level": {"over_the_film's_valence_edge_eV": -0.44, "share_on_the_guest": 0.39}, "lowest_empty_level": {"over_the_film's_valence_edge_eV": 1.22, "share_on_the_guest": 0.44}, "atoms_within_3.6_Å_of_the_guest_xyz": "O 1.77 0.09 -0.44; O 0.51 0.81 1.60; O -0.37 0.37 -1.85; O -1.88 -0.04 0.61; O -0.05 -1.97 -0.64; Zr -0.62 -1.58 -2.52; Zr -1.40 0.98 2.61; Zr 1.82 0.63 -2.47; O 1.24 -2.07 2.03; Zr 2.53 2.05 0.43; O -1.82 2.50 1.14; O 1.78 2.48 -1.49; Zr 1.38 -3.15 0.23; O -1.05 2.96 -1.54; Zr -3.20 1.43 -0.14; Zr 1.82 -0.34 3.01; O -2.60 -1.46 -1.93"}, "cell 2": {"from_its_crystal_eV": 0.84, "charge_correction_in_that_eV": 0.49, "film's_bonds_changed": {"broken": {"Zr–O": 6}, "made": {"Zr–O": 6}}, "neighbours_Å": "O 1.83, O 1.87, O 1.96, O 1.98, O 2.06", "guest's_Bader_charge_e": 1.47, "cell's_moment_μB": 1.0, "guest's_Hirshfeld_moment_μB": 0.94, "highest_filled_level": {"over_the_film's_valence_edge_eV": -0.17, "share_on_the_guest": 0.24}, "lowest_empty_level": {"over_the_film's_valence_edge_eV": 1.34, "share_on_the_guest": 0.45}, "atoms_within_3.6_Å_of_the_guest_xyz": "O -1.20 -0.32 -1.34; O 0.40 1.56 -0.95; O 1.05 0.82 1.44; O -0.43 -1.70 0.93; O -1.50 1.23 0.73; O 1.63 -1.70 -0.87; Zr -1.93 1.79 -1.38; Zr -0.72 1.40 2.68; Zr 1.44 2.75 0.37; Zr 0.67 -3.29 0.16; O -2.11 -0.09 2.89"}, "cell 3": {"from_its_crystal_eV": 0.59, "charge_correction_in_that_eV": 0.23, "film's_bonds_changed": {"broken": {"Zr–O": 12}, "made": {"Zr–O": 10}}, "neighbours_Å": "O 1.82, O 1.86, O 1.87, O 2.04, O 2.11", "guest's_Bader_charge_e": 1.44, "cell's_moment_μB": 1.0, "guest's_Hirshfeld_moment_μB": 0.91, "lowest_empty_level": {"over_the_film's_valence_edge_eV": 1.25, "share_on_the_guest": 0.46}, "atoms_within_3.6_Å_of_the_guest_xyz": "O 0.91 0.11 1.57; O 1.42 -0.90 -0.79; O -0.66 -0.07 -1.74; O -1.49 0.94 1.03; O -0.92 -1.69 0.86; O 0.34 2.47 -0.82; Zr -1.48 1.88 -1.80; Zr 0.44 -1.79 -2.42; Zr 0.60 -1.83 2.49; Zr -0.24 1.48 2.80; Zr -2.64 -0.66 1.89; O -1.09 -0.79 3.29; O 1.57 -2.98 1.17"}}}}, "charges_with_no_value": {"−1": "In r²SCAN an electron lies in the film, away from the guest, in most or all of the cells."}, "run_times": ["the guest's starting places, by geometry alone, 3 runs: 7 s each on 4 vCPUs (Intel Xeon).", "relaxations with a learned potential, and not DFT, 30 runs (109 atoms): 5 to 18 s each on one shared H100.", "relaxations at each charge, in r²SCAN at the searches' cutoff, in our DFT code, 3 runs (109 atoms): 226 to 235 s each on one H100.", "relaxations at each charge, in r²SCAN at the searches' cutoff, in our DFT code, 14 runs (109 atoms): 593 to 1,876 s each on 4 vCPUs (AMD EPYC, AMD EPYC 9755, Intel Xeon).", "relaxations of the film with the guest taken out, in r²SCAN at the searches' cutoff, in our DFT code, 8 runs (108 atoms): 133 to 421 s each on 4 vCPUs (AMD EPYC, AMD EPYC 9755).", "single points in r²SCAN, with the search for lower states, in our DFT code, 7 runs (108 atoms): 58 to 191 s each on 8 vCPUs (AMD EPYC, AMD EPYC 9755).", "single points in r²SCAN, then r²SCAN+rVV10, then PBEsol, with the search for lower states, in our DFT code, 15 runs (108 to 109 atoms): 92 to 899 s each on 8 vCPUs (AMD EPYC, AMD EPYC 9755, Intel Xeon 6975P-C, Intel Xeon Platinum 8375C).", "single points in HSE06, then DD-PBE0, with the search for lower states, in our DFT code, 3 runs (108 atoms): 14 to 18 s each on one H200.", "single points in HSE06, then DD-PBE0, with the search for lower states, in our DFT code, 12 runs (109 atoms): 29 to 64 s each on one H100.", "the free atom in r²SCAN, in our DFT code (1 atoms): 366 s on 8 vCPUs (AMD EPYC).", "the free atom in r²SCAN+rVV10, in our DFT code (1 atoms): 402 s on 8 vCPUs (AMD EPYC).", "the free atom in PBEsol, in our DFT code (1 atoms): 344 s on 8 vCPUs (AMD EPYC).", "the free atom in HSE06, in our DFT code (1 atoms): 171 s on 8 vCPUs (AMD EPYC).", "the free atom in DD-PBE0, in our DFT code (1 atoms): 444 s on 8 vCPUs (Intel Xeon).", "the guest's own crystal, relaxed in r²SCAN, in our DFT code (1 atoms): 9 s on 8 vCPUs (AMD EPYC).", "the guest's own crystal, relaxed in r²SCAN+rVV10, in our DFT code (1 atoms): 8 s on 8 vCPUs (AMD EPYC).", "the guest's own crystal, relaxed in PBEsol, in our DFT code (1 atoms): 8 s on 8 vCPUs (AMD EPYC)."]}